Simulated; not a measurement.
{"formula": "CmPt2", "space_group": "Fd-3m", "property": "surface energy and work function", "of": {"face": "(1 1 1)", "terminations": ["Cm, with Pt at 0.56 Å beneath it as cut", "3 Pt, with Cm at 1.67 Å beneath it as cut"]}, "method": {"name": "r²SCAN on a slab", "program": "dft", "known_error": "In our r²SCAN tests on four faces of Fe and Ni, work functions were 0.25 to 1.0 eV too low, and Fe's mean surface energy matched measurement; other magnets' are untested."}, "notes": ["The slab was started in the crystal's magnetic order, and no other was tried at the face.", "The surface stress is rough: in our test on one face of a metal, it went from 0.8 to 1.9 N/m with the mesh and the thickness.", "The moments are sizes, for each element's outermost atoms, however deep those lie. Each is within a sphere whose radius is about 0.4 of its atom's shortest bond, so a change in that bond at the face changes the value by that alone.", "The cut breaks 35.0 Cm–Pt (3.19 Å), 11.7 Pt–Pt (2.72 Å) and 3.9 Cm–Cm (3.34 Å) bonds per nm², for the two new faces together.", "The slab's two sides differ, so its energy and stress are their means, and any pair of numbers is in the order of the terminations.", "The slab is bare and stoichiometric. A learned potential (PET-OMat, with Pu for Cm) chose its cut and starting positions, from which r²SCAN relaxed it, with its middle held. A reconstruction may have been missed, and no other thickness was tried.", "The values leave out spin–orbit coupling.", "The remaining notes are on the crystal's structure and ground state.", "Nearly all the compounds of Cm from which the hull is built are copies of like elements' compounds, so a missing competing phase is likelier than usual.", "r²SCAN can choose the wrong magnetic order in a metal."], "values": {"mean_surface_energy_J_per_m2": 1.71, "work_function_eV": [3.7, 4.92], "mean_tensile_surface_stress_averaged_over_directions_N_per_m": 1.4, "outer_atoms_move_out_from_slab_middle_A": [{"Cm": -0.07}, {"Pt": -0.14}], "moment_within_spheres_of_topmost_atoms_μB": [{"Cm": 6.96}, {"Cm": 6.78}], "their_moment_within_spheres_in_the_crystal_μB": [{"Cm": 6.87}, {"Cm": 6.87}]}, "structure": {"origin_choice": 2, "cell": {"a": 7.706}, "sites": [["Cm", "8a", 0.125, 0.125, 0.125], ["Pt", "16d", 0.5, 0.5, 0.5]], "relaxed_in": "r²SCAN", "starting_structure": "a measured one from the Crystallography Open Database", "slab": {"atoms": 24, "thickness_A": 17.8, "surface_cell": {"a": 5.45, "b": 5.45, "gamma": 120.0}}}, "ground_state": {"method": "r²SCAN", "program": "dft", "energy_above_hull_meV_per_atom": 0, "magnetic_order": "antiferromagnetic"}, "notes_on_the_results": {"notes": ["Another cut of this face gives 1.57 J/m², as the mean of its two sides.", "Another cut of this face gives 1.64 J/m²."]}, "run_times": {"this_property": ["The learned potential PET-OMat, first guess at the structure, which DFT may not use (12 atoms): 8 s on 4 vCPUs (AMD EPYC).", "The learned potential PET-OMat, screening and relaxations of candidate slabs, 3 runs (at most 96 atoms): from 51 s (1 face) to 1.8 min (7 faces) on 16 vCPUs, summing to 3.6 min.", "r²SCAN relaxation in a fixed cell, 5 runs (spin-polarised, cell with vacuum): from 4.9 min (24 atoms, 49 k-points, 5 steps) to 2.9 h (48 atoms, 28 k-points, 17 steps) on 16 vCPUs (AMD EPYC), summing to 5.4 h.", "r²SCAN relaxation in a fixed cell, 2 runs (72 atoms, 16 k-points, spin-polarised, cell with vacuum): 2.3 h (9 steps) and 4.9 h (12 steps) on 32 vCPUs (AMD EPYC).", "r²SCAN single point, 6 runs (spin-polarised): from 97 s (12 atoms, 800 k-points) to 43 min (36 atoms, 60 k-points, cell with vacuum) on 16 vCPUs (AMD EPYC), summing to 66 min.", "r²SCAN single point, 7 runs (spin-polarised): from 4.7 min (24 atoms, 425 k-points) to 2.4 h (72 atoms, 30 k-points, cell with vacuum) on 32 vCPUs, summing to 5.0 h.", "Together these used 495 vCPU-hours.", "These runs were for 7 cuts of its faces together."]}}